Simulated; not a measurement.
{"formula": "MgHgSe2", "space_group": "Pmn2_1", "property": "effective masses", "method": {"name": "r²SCAN+rVV10 without spin–orbit coupling or phonons, as the bare bands' conductivity masses, averaged over each edge's carriers at 300 K", "program": "The DFT code and BoltzTraP2 26.3.1", "known_error": "In our tests against HSE06 with spin–orbit coupling, r²SCAN's mean masses were 8% off for the electrons of 12 semiconductors and 13% off for the holes of nine, which were mostly too light."}, "notes": ["A carrier's mass is the harmonic mean over directions.", "The distance to the next band is the least at one k-point, among the states within 0.1 eV of the edge.", "Spin–orbit coupling on its heavy atoms can change the masses markedly.", "Coordinates of k are in the reciprocal axes of the conventional cell.", "The remaining notes are on the crystal's structure and ground state.", "Without spin–orbit coupling, a narrow gap in r²SCAN+rVV10 of a compound of Sb, Te, Hg or Tl can be too wide as well as too narrow."], "caution": "Some of these results are doubtful; see the notes after them.", "structure": {"cell": {"a": 4.28, "b": 8.49, "c": 6.04}, "sites": [["Mg", "2a", 0, 0.1226, 0], ["Hg", "2a", 0, 0.6329, 0.0058], ["Se", "2a", 0, 0.3696, 0.2439], ["Se", "2a", 0, 0.8865, 0.266]], "relaxed_in": "r²SCAN+rVV10", "starting_structure": "a calculated one from the Alexandria database"}, "values": {"electron_mass_mₑ": 0.13, "electron_masses_by_direction_mₑ": {"along a": 0.11, "along b": 0.14, "along c": 0.15}, "electron_density_of_states_mass_mₑ": 0.13, "effective_density_of_conduction_states_at_300_K_per_cm3": 1.1e+18, "conduction_bottom_at": "Γ", "distance_to_the_next_conduction_band_eV": 2.0, "hole_mass_mₑ": 0.55, "hole_masses_by_direction_mₑ": {"along a": 0.22, "along c": 1.2, "along b": 15}, "hole_density_of_states_mass_mₑ": 1.3, "effective_density_of_valence_states_at_300_K_per_cm3": 3.6e+19, "valence_top_at": "zone-boundary point k = (0, 0.5, 0)", "distance_to_the_next_valence_band_eV": 0.13}, "ground_state": {"method": "r²SCAN+rVV10", "program": "dft", "energy_above_hull_meV_per_atom": 35, "magnetic_order": "none"}, "notes_on_the_results": {"notes": ["With spin–orbit coupling the valence top is at Γ, so the holes' masses may differ from these."]}, "run_times": {"this_property": ["r²SCAN+rVV10 single point with band energies (8 atoms, 108 k-points, bands at 54 k-points): 20 s on 4 vCPUs (AMD EPYC).", "r²SCAN+rVV10 single point with band energies, 5 runs (8 atoms, 108 k-points): from 12 s (bands at 218 k-points) to 18 s (bands at 320 k-points) on 16 vCPUs, summing to 72 s.", "BoltzTraP2, band interpolation and Boltzmann transport (8 atoms, 4 bands, 635 irreducible k-points): 20 s on 4 vCPUs (Intel Xeon).", "Together these used 22 vCPU-minutes."]}}